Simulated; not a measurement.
{"formula": "KCrF6", "space_group": "R-3", "property": "electric field gradients and quadrupole couplings", "method": {"name": "r²SCAN+U (U = 1 eV on Cr)", "program": "dft", "known_error": "In our tests on 74 crystals, none a known magnet or with a U, 83 quadrupole couplings lay typically 10% from the measured ones, but small ones can be far off, and in four salts with nearly degenerate d orbitals Fe's Mössbauer splittings were mostly 1.6 to 3 times too large."}, "notes": ["The gradients are for atoms at rest. Vzz is the tensor's principal value of largest size. A coupling is the size of eQVzz/h, for the isotope's tabulated quadrupole moment Q (Stone, IAEA, INDC(NDS)-0833, 2021).", "The gradients are those of the magnetic state, whose order, uneven filling of the orbitals or slight distortion can give a site a gradient or an asymmetry that the structure's symmetry forbids. Where it makes a site's atoms differ, the largest is given. An NQR line leaves out the hyperfine field of that order, which would split it.", "The remaining notes are on the crystal's structure and ground state.", "In our tests on five chlorides and bromides, the gap in r²SCAN with a U was up to 1.5 eV too narrow. We have tested no fluoride, whose gap may be several eV too narrow.", "r²SCAN+U can choose the wrong magnetic order, or give one to a crystal that really has none."], "caution": "The crystal's structure or ground state is in some doubt; see the notes after the results.", "structure": {"cell": {"a": 7.3, "c": 7.15}, "sites": [["K", "3a", 0, 0, 0], ["Cr", "3b", 0, 0, 0.5], ["F", "18f", 0.0704, 0.2232, 0.6431]], "relaxed_in": "r²SCAN+U (U = 1 eV on Cr)", "starting_structure": "a calculated one from the Materials Project"}, "values": {"sites": {"K": {"Vzz_1e21_V_per_m2": 0.78, "asymmetry": 0.0, "Vzz_axis": "along c", "isotope": "39K", "quadrupole_coupling_size_MHz": 1.13, "highest_NQR_line_MHz": 0.565}, "Cr": {"Vzz_1e21_V_per_m2": -12.5, "asymmetry": 0.0, "isotope": "53Cr", "quadrupole_coupling_size_MHz": 45.5, "highest_NQR_line_MHz": 22.7}, "F": {"Vzz_1e21_V_per_m2": 9.62, "asymmetry": 0.46}}}, "ground_state": {"method": "r²SCAN+U", "program": "dft", "energy_above_hull_meV_per_atom": 0, "magnetic_order": "ferromagnetic", "kind_of_order_is_decided_in_this_method": false}, "notes_on_the_results": {"notes": ["The remaining notes are on the crystal's structure and ground state.", "The magnetic order is undecided, since the lowest states are too close to rank with confidence.", "The electrons with a U may settle in several states, and this is the lowest that a search found in this cell."]}, "run_times": {"this_property": ["r²SCAN+U single point with electric field gradients (8 atoms, 432 k-points, spin-polarised): 28 s on 4 vCPUs (AMD EPYC)."]}}